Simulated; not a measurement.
{"material": "amorphous Ti₀.₈Al₀.₂O₁.₉ on monolayer MoSe₂", "family": "amorphous insulators on monolayer channels", "design": {"channel": "MoSe2", "host": "Ti", "guest": "Al", "share": 0.2, "nitrogen": 0}, "what": "one periodic stack of amorphous Ti₀.₈Al₀.₂O₁.₉ and monolayer MoSe₂, with two interfaces", "formula": "Al8Mo12Ti32H8O80Se24", "method": "A stack is periodic, with one perfect trigonal prismatic sheet of 12 formula units between the two faces of a film of the insulator. The film was melted and quenched alone by the learned potential PET-MAD, with every mass set to 25 u, and four hydrogens on each face, which extra anions balance (two H₂O in an oxide). Restraints kept it within 21 Å, the anions apart, and each hydrogen on an anion near its face. That potential, with D3's dispersion, laid the sheet on the film and set the stack's height. Then r²SCAN+rVV10 relaxed its atoms for up to about eight steps at Γ, and r²SCAN at one other k-point lined up the sheet and the film's middle by the potentials at their atoms. The insulator's edges are medians over 6 cells of the glass alone, which PET-MAD quenched and r²SCAN relaxed. They are from PBE0 with 1/ε∞ of exact exchange, in one snapshot of PET-MAD's zero-point and 300 K vibrations. The sheet is cut from the 2H crystal, as r²SCAN+rVV10 relaxes that. Its edges are the free sheet's in HSE06, each moved as spin–orbit coupling moves r²SCAN's. The code is our DFT code, but for the crystal, the spin–orbit shifts and the glass's ε∞, which are VASP's.", "check_against_measurements": {"summary": "This method failed its check, against 20 barriers for holes by photoemission on MoS₂ and WS₂ of one or more layers. A change of insulator was 1.31 eV off (root mean square), where 0.5 was allowed and predicting no change gives 1.28. The values were 1.0 eV off, and the worst, one each of TiO₂ and ZnO, 2.5 eV. Three changes of channel on silica were 0.95 eV off, against 0.57. Six conduction edges by internal photoemission were from 0.4 eV too low to 1.4 eV too high. These figures are from before hydrogen was tethered to the anions in the melt. The channel's gap, which the barrier for electrons subtracts, is unchecked, as are the density, the permittivity and the bonds.", "properties": {}}, "caveats": ["The barriers rest on the dipoles of the film's faces, which the potential and the assumed amount of hydrogen set, and the standard errors leave that out. The potential feels no long-range field, and nothing keeps a film unpolarised. So a stack's barriers are for the film's middle, between faces whose own can differ by 2 eV. An insulator that is grown on a sheet may meet it quite differently, and its screening of the sheet's gap isn't included.", "A stack has a gap if r²SCAN gives it over 0.3 eV at its one k-point. The others are averaged in, and the mean is unsound if they are the majority.", "By our own rule, a cell is partly crystallised if its cations' strongest Bragg peak is over half a perfect crystal's. Glassy ones have 0.15 to 0.4 of it, and some lie between.", "The hybrid's gaps of these glasses can miss those of real films by about 2 eV either way. Silica's is 9.9 eV against a measured 8.9 (Afanas'ev and Stesmans, 2000).", "The quick quench leaves defects in some films, such as molecules of water, or silicon with under four anions."], "this_stack": {"electron_barrier_ev": 0.03, "hole_barrier_ev": 2.888, "r2scan_gap_at_one_k_point_ev": 1.257}, "mean_of_all_stacks": {"electron_barrier_ev": 0.104, "hole_barrier_ev": 2.815, "percent_with_a_gap": 100.0}, "partly_crystallised": false, "strongest_bragg_peak_of_the_cations": 0.347, "closest_pair_across_without_hydrogen": {"atoms": "Se–O", "angstrom": 3.01}, "hydrogens_on_no_anion": 0, "oxygens_with_two_or_more_hydrogens": 1, "quench_ps": 14.7, "structure_from_learned_potential": {"lattice_angstrom": [[11.46, 0.0, 0.0], [-5.73, 9.924, 0.0], [0.0, 0.0, 24.691]], "sites_fractional": [["Mo", 0.181, 0.6836, 0.0634], ["Se", 0.8488, 0.3509, 0.9982], ["Se", 0.8483, 0.3499, 0.1311], ["Mo", 0.3481, 0.0165, 0.0631], ["Se", 0.0144, 0.6826, 0.9962], ["Se", 0.0157, 0.6852, 0.1308], ["Mo", 0.1815, 0.1831, 0.0628], ["Se", 0.8481, 0.8501, 0.9961], ["Se", 0.8496, 0.8515, 0.1295], ["Mo", 0.3484, 0.517, 0.063], ["Se", 0.0146, 0.1833, 0.9963], ["Se", 0.0155, 0.1829, 0.1304], ["Mo", 0.5144, 0.8493, 0.0634], ["Se", 0.1808, 0.5164, 0.9964], ["Se", 0.1826, 0.5175, 0.1303], ["Mo", 0.5151, 0.3502, 0.0629], ["Se", 0.1821, 0.0168, 0.9957], ["Se", 0.1816, 0.017, 0.1298], ["Mo", 0.6819, 0.6841, 0.0636], ["Se", 0.3486, 0.3502, 0.9956], ["Se", 0.3483, 0.3503, 0.1297], ["Mo", 0.8487, 0.0171, 0.0632], ["Se", 0.5152, 0.6835, 0.9962], ["Se", 0.5149, 0.6831, 0.1304], ["Mo", 0.6812, 0.1831, 0.0641], ["Se", 0.3477, 0.8494, 0.9963], ["Se", 0.3481, 0.8501, 0.1301], ["Mo", 0.8491, 0.5183, 0.0644], ["Se", 0.5156, 0.1833, 0.9964], ["Se", 0.514, 0.1836, 0.1304], ["Mo", 0.0156, 0.8502, 0.0629], ["Se", 0.6836, 0.5186, 0.9975], ["Se", 0.6803, 0.5169, 0.1306], ["Mo", 0.0156, 0.3498, 0.0639], ["Se", 0.6809, 0.0169, 0.9969], ["Se", 0.6812, 0.0158, 0.1305], ["Ti", 0.1635, 0.5547, 0.7572], ["O", 0.0878, 0.6752, 0.7564], ["O", 0.827, 0.2322, 0.4866], ["O", 0.3545, 0.3649, 0.6147], ["O", 0.9211, 0.7102, 0.4903], ["O", 0.0631, 0.3057, 0.8749], ["O", 0.7529, 0.6904, 0.6911], ["Ti", 0.4512, 0.0289, 0.6502], ["Ti", 0.4268, 0.7947, 0.71], ["Ti", 0.4322, 0.2982, 0.6651], ["O", 0.0306, 0.1234, 0.3753], ["O", 0.1887, 0.0039, 0.7471], ["Ti", 0.3795, 0.7812, 0.4116], ["O", 0.3232, 0.6155, 0.7029], ["O", 0.9956, 0.4051, 0.5735], ["O", 0.2206, 0.6311, 0.3804], ["O", 0.8177, 0.9594, 0.7644], ["O", 0.1562, 0.1171, 0.8266], ["Ti", 0.5089, 0.5116, 0.5794], ["Ti", 0.8964, 0.2547, 0.8376], ["O", 0.5653, 0.2217, 0.6598], ["O", 0.7789, 0.1875, 0.7694], ["Ti", 0.7273, 0.414, 0.8559], ["O", 0.3635, 0.3977, 0.7101], ["Ti", 0.9995, 0.01, 0.7777], ["Ti", 0.7152, 0.758, 0.7486], ["O", 0.6699, 0.8278, 0.5257], ["O", 0.8017, 0.0817, 0.8696], ["Al", 0.1477, 0.4654, 0.4097], ["Ti", 0.1654, 0.2912, 0.8247], ["Ti", 0.2452, 0.4311, 0.658], ["O", 0.4431, 0.0359, 0.576], ["Ti", 0.5762, 0.1215, 0.5279], ["O", 0.5824, 0.01, 0.4723], ["O", 0.9055, 0.8053, 0.7757], ["Ti", 0.7615, 0.997, 0.4988], ["O", 0.6526, 0.5409, 0.5265], ["Al", 0.7326, 0.0281, 0.7237], ["O", 0.7937, 0.3524, 0.6946], ["O", 0.562, 0.252, 0.4929], ["O", 0.0215, 0.1976, 0.7793], ["O", 0.1077, 0.266, 0.6407], ["O", 0.1785, 0.4694, 0.4818], ["O", 0.9276, 0.1187, 0.5587], ["O", 0.6752, 0.3542, 0.79], ["O", 0.8076, 0.3164, 0.8768], ["Al", 0.4137, 0.4756, 0.7751], ["Ti", 0.1404, 0.9867, 0.6674], ["Al", 0.7251, 0.712, 0.3069], ["Ti", 0.9627, 0.0995, 0.6372], ["O", 0.6864, 0.0422, 0.5627], ["O", 0.7204, 0.6896, 0.4346], ["O", 0.5984, 0.8345, 0.7282], ["O", 0.2941, 0.84, 0.4556], ["O", 0.8458, 0.7772, 0.5809], ["O", 0.9214, 0.9521, 0.8594], ["Ti", 0.894, 0.6759, 0.4119], ["O", 0.4822, 0.4251, 0.4362], ["O", 0.8536, 0.5442, 0.6209], ["O", 0.978, 0.3957, 0.3955], ["Ti", 0.8585, 0.2429, 0.5588], ["O", 0.0483, 0.6701, 0.421], ["O", 0.2383, 0.3828, 0.3997], ["Ti", 0.625, 0.858, 0.6018], ["Ti", 0.071, 0.0452, 0.5259], ["Ti", 0.9815, 0.7098, 0.8046], ["O", 0.2603, 0.4767, 0.7951], ["O", 0.5769, 0.6137, 0.7811], ["O", 0.5669, 0.6195, 0.3388], ["Ti", 0.2965, 0.3748, 0.4689], ["Al", 0.9222, 0.3159, 0.7225], ["Ti", 0.2594, 0.8715, 0.7781], ["O", 0.4552, 0.2376, 0.7388], ["O", 0.0155, 0.029, 0.6984], ["O", 0.334, 0.7627, 0.7808], ["O", 0.5842, 0.0499, 0.7109], ["O", 0.7659, 0.938, 0.6444], ["Al", 0.7198, 0.3781, 0.6313], ["O", 0.9955, 0.4173, 0.7868], ["O", 0.5548, 0.6704, 0.6092], ["O", 0.8095, 0.8778, 0.3299], ["O", 0.0914, 0.4365, 0.6978], ["O", 0.863, 0.5894, 0.852], ["O", 0.8142, 0.6282, 0.3367], ["O", 0.0761, 0.0321, 0.6021], ["O", 0.9067, 0.9494, 0.4848], ["O", 0.4829, 0.8684, 0.6361], ["Al", 0.6334, 0.0325, 0.4027], ["O", 0.5742, 0.3807, 0.8909], ["O", 0.8694, 0.1652, 0.6813], ["O", 0.3265, 0.8979, 0.7009], ["O", 0.3807, 0.0361, 0.8125], ["O", 0.4562, 0.6844, 0.4343], ["O", 0.3208, 0.1052, 0.6493], ["Ti", 0.7833, 0.7316, 0.5131], ["Ti", 0.8757, 0.6996, 0.6395], ["O", 0.4013, 0.489, 0.5223], ["O", 0.5891, 0.4284, 0.6295], ["Ti", 0.6403, 0.2328, 0.7343], ["O", 0.1439, 0.9449, 0.5091], ["O", 0.7108, 0.6815, 0.2385], ["Ti", 0.8176, 0.3302, 0.4248], ["O", 0.2642, 0.541, 0.6015], ["O", 0.703, 0.1992, 0.3827], ["Ti", 0.8999, 0.9596, 0.3896], ["O", 0.7198, 0.2746, 0.5769], ["O", 0.759, 0.991, 0.421], ["O", 0.1913, 0.2095, 0.4971], ["O", 0.4942, 0.9095, 0.3683], ["O", 0.1416, 0.6824, 0.5384], ["O", 0.9768, 0.8498, 0.3964], ["O", 0.764, 0.4619, 0.4329], ["O", 0.1326, 0.8326, 0.8354], ["Ti", 0.1276, 0.7833, 0.4854], ["Ti", 0.3255, 0.15, 0.7913], ["Ti", 0.1557, 0.5336, 0.5477], ["O", 0.0548, 0.8105, 0.6583], ["Ti", 0.5472, 0.6035, 0.4086], ["O", 0.3642, 0.333, 0.8192], ["Al", 0.615, 0.4172, 0.4725], ["H", 0.7888, 0.7366, 0.2169], ["H", 0.7697, 0.5342, 0.3273], ["H", 0.1115, 0.2117, 0.379], ["H", 0.1445, 0.6529, 0.3887], ["H", 0.7307, 0.0623, 0.8951], ["H", 0.8653, 0.9964, 0.8677], ["H", 0.9983, 0.9919, 0.8832], ["H", 0.4953, 0.3703, 0.8714]]}, "structure_after_r2scan": {"lattice_angstrom": [[11.46, 0.0, 0.0], [-5.73, 9.924, 0.0], [0.0, 0.0, 24.691]], "sites_fractional": [["Mo", 0.2327, 0.6484, 0.0575], ["Se", 0.9014, 0.3153, 0.9915], ["Se", 0.9001, 0.3151, 0.1255], ["Mo", 0.3999, 0.9822, 0.0573], ["Se", 0.0662, 0.6479, 0.99], ["Se", 0.0671, 0.6492, 0.1251], ["Mo", 0.2321, 0.1473, 0.058], ["Se", 0.9001, 0.8154, 0.99], ["Se", 0.8997, 0.8149, 0.1241], ["Mo", 0.3996, 0.4819, 0.0574], ["Se", 0.0669, 0.1484, 0.9901], ["Se", 0.0657, 0.1474, 0.1253], ["Mo", 0.5654, 0.814, 0.0575], ["Se", 0.2324, 0.4813, 0.9903], ["Se", 0.2337, 0.4824, 0.125], ["Mo", 0.5662, 0.3149, 0.0574], ["Se", 0.2331, 0.9819, 0.9899], ["Se", 0.2332, 0.9811, 0.1249], ["Mo", 0.7323, 0.6483, 0.0571], ["Se", 0.3976, 0.3134, 0.9909], ["Se", 0.3995, 0.3152, 0.1249], ["Mo", 0.8997, 0.982, 0.0575], ["Se", 0.5656, 0.648, 0.9897], ["Se", 0.5658, 0.6479, 0.1247], ["Mo", 0.7329, 0.149, 0.058], ["Se", 0.3992, 0.8149, 0.9901], ["Se", 0.3996, 0.8152, 0.1247], ["Mo", 0.9009, 0.4821, 0.0582], ["Se", 0.567, 0.149, 0.9899], ["Se", 0.5659, 0.1487, 0.125], ["Mo", 0.0669, 0.8149, 0.0573], ["Se", 0.7351, 0.4813, 0.9909], ["Se", 0.7327, 0.4822, 0.1248], ["Mo", 0.0669, 0.3147, 0.0581], ["Se", 0.7317, 0.9817, 0.991], ["Se", 0.7323, 0.981, 0.1249], ["Ti", 0.1464, 0.5632, 0.7589], ["O", 0.0718, 0.6867, 0.7565], ["O", 0.811, 0.2418, 0.491], ["O", 0.3432, 0.377, 0.6169], ["O", 0.9089, 0.7207, 0.494], ["O", 0.0318, 0.302, 0.8742], ["O", 0.7379, 0.6974, 0.6934], ["Ti", 0.4382, 0.039, 0.6523], ["Ti", 0.4085, 0.8012, 0.7118], ["Ti", 0.4184, 0.3081, 0.6675], ["O", 0.02, 0.1312, 0.3812], ["O", 0.1746, 0.0105, 0.7477], ["Ti", 0.3667, 0.7864, 0.413], ["O", 0.3068, 0.6228, 0.704], ["O", 0.983, 0.4129, 0.5779], ["O", 0.206, 0.6375, 0.3816], ["O", 0.799, 0.9694, 0.7622], ["O", 0.1339, 0.1237, 0.8253], ["Ti", 0.4963, 0.5225, 0.582], ["Ti", 0.8705, 0.2645, 0.8388], ["O", 0.551, 0.2343, 0.6623], ["O", 0.7664, 0.2009, 0.7675], ["Ti", 0.7101, 0.427, 0.8583], ["O", 0.3469, 0.4079, 0.7123], ["Ti", 0.9795, 0.0185, 0.7778], ["Ti", 0.6972, 0.7661, 0.7501], ["O", 0.6569, 0.8392, 0.5285], ["O", 0.7631, 0.0862, 0.8642], ["Al", 0.1323, 0.473, 0.4126], ["Ti", 0.1415, 0.2971, 0.8242], ["Ti", 0.2331, 0.4437, 0.6604], ["O", 0.4313, 0.0477, 0.5779], ["Ti", 0.5649, 0.1323, 0.5302], ["O", 0.572, 0.0186, 0.4758], ["O", 0.8903, 0.8185, 0.7768], ["Ti", 0.7501, 0.0087, 0.5022], ["O", 0.6401, 0.5518, 0.5288], ["Al", 0.7186, 0.0329, 0.7164], ["O", 0.7819, 0.3675, 0.6956], ["O", 0.5505, 0.2633, 0.4952], ["O", 0.0072, 0.2101, 0.7753], ["O", 0.0976, 0.2752, 0.6421], ["O", 0.1648, 0.4797, 0.4843], ["O", 0.9122, 0.1262, 0.5602], ["O", 0.662, 0.3626, 0.7919], ["O", 0.7902, 0.3298, 0.8807], ["Al", 0.3953, 0.4842, 0.7777], ["Ti", 0.1268, 0.9953, 0.6688], ["Al", 0.719, 0.7238, 0.3083], ["Ti", 0.9534, 0.1127, 0.6374], ["O", 0.6728, 0.053, 0.5663], ["O", 0.7105, 0.7033, 0.4369], ["O", 0.5778, 0.8376, 0.7286], ["O", 0.2844, 0.8437, 0.4591], ["O", 0.8287, 0.7907, 0.5847], ["O", 0.8958, 0.9701, 0.8587], ["Ti", 0.8832, 0.6862, 0.4149], ["O", 0.4726, 0.4364, 0.438], ["O", 0.8391, 0.5555, 0.6206], ["O", 0.9623, 0.4017, 0.3994], ["Ti", 0.8433, 0.252, 0.5638], ["O", 0.0355, 0.6763, 0.4256], ["O", 0.2269, 0.3947, 0.4019], ["Ti", 0.6081, 0.8668, 0.6042], ["Ti", 0.0613, 0.0539, 0.5267], ["Ti", 0.9653, 0.72, 0.8046], ["O", 0.2418, 0.4857, 0.797], ["O", 0.5594, 0.6216, 0.7826], ["O", 0.5594, 0.6311, 0.34], ["Ti", 0.2863, 0.3859, 0.4705], ["Al", 0.9092, 0.3259, 0.7228], ["Ti", 0.2431, 0.881, 0.7802], ["O", 0.4379, 0.2465, 0.741], ["O", 0.0011, 0.0374, 0.6985], ["O", 0.3163, 0.7698, 0.782], ["O", 0.5736, 0.0611, 0.7089], ["O", 0.7452, 0.9501, 0.6502], ["Al", 0.7058, 0.3904, 0.6333], ["O", 0.9798, 0.4289, 0.7874], ["O", 0.54, 0.6806, 0.6122], ["O", 0.7995, 0.8873, 0.3344], ["O", 0.0775, 0.446, 0.6988], ["O", 0.8471, 0.6, 0.8513], ["O", 0.8065, 0.6407, 0.3397], ["O", 0.0638, 0.0406, 0.6023], ["O", 0.894, 0.957, 0.4874], ["O", 0.466, 0.8756, 0.637], ["Al", 0.6213, 0.0413, 0.4062], ["O", 0.5569, 0.4064, 0.8875], ["O", 0.8568, 0.1821, 0.6775], ["O", 0.3138, 0.9088, 0.7024], ["O", 0.3625, 0.0448, 0.8146], ["O", 0.4422, 0.6894, 0.4368], ["O", 0.307, 0.1165, 0.6511], ["Ti", 0.7716, 0.7428, 0.516], ["Ti", 0.861, 0.7098, 0.6415], ["O", 0.3883, 0.4983, 0.5245], ["O", 0.5764, 0.4411, 0.6322], ["Ti", 0.6306, 0.2452, 0.7358], ["O", 0.1348, 0.9548, 0.5095], ["O", 0.7109, 0.6968, 0.2403], ["Ti", 0.8027, 0.3395, 0.4292], ["O", 0.2534, 0.5518, 0.6025], ["O", 0.6872, 0.2083, 0.3876], ["Ti", 0.8882, 0.9667, 0.3943], ["O", 0.7045, 0.2846, 0.5797], ["O", 0.749, 0.0031, 0.4245], ["O", 0.1808, 0.2202, 0.4987], ["O", 0.4841, 0.9173, 0.3712], ["O", 0.1253, 0.6905, 0.5426], ["O", 0.9694, 0.8606, 0.4009], ["O", 0.7527, 0.4739, 0.4368], ["O", 0.1152, 0.8425, 0.8362], ["Ti", 0.117, 0.7907, 0.488], ["Ti", 0.307, 0.1582, 0.7925], ["Ti", 0.1412, 0.5421, 0.5504], ["O", 0.0408, 0.8191, 0.6591], ["Ti", 0.5381, 0.6143, 0.4097], ["O", 0.3422, 0.3394, 0.8203], ["Al", 0.6034, 0.4283, 0.4754], ["H", 0.789, 0.7442, 0.2177], ["H", 0.7734, 0.5509, 0.3258], ["H", 0.1017, 0.2191, 0.3812], ["H", 0.1323, 0.661, 0.3901], ["H", 0.7094, 0.0748, 0.8961], ["H", 0.8336, 0.009, 0.8651], ["H", 0.9631, 0.0055, 0.8871], ["H", 0.4732, 0.3822, 0.868]]}, "definitions": "The barrier for holes is the channel's valence edge less the insulator's, and that for electrons is the insulator's conduction edge less the channel's. By our own rule, the glass's valence edge passes over one filled level for every 20 anions, which in oxides usually puts it 0.2 to 0.7 eV under the highest, and with nitrogen can put it further. Its conduction edge passes over up to as many empty levels that are spread over fewer than ten atoms.", "run_times": ["r²SCAN and HSE06 on the channel in our DFT code, 2 runs (3 to 12 atoms): 10 to 58 s each on 16 vCPUs (AMD EPYC).", "melt, quench and vibrations of the glass with PET-MAD, 6 runs (116 atoms): 2,775 to 2,867 s each on 4 vCPUs (AMD EPYC).", "r²SCAN relaxation of the glass in our DFT code, 6 runs (116 atoms): 217 to 786 s each on 16 vCPUs (AMD EPYC, Intel Xeon).", "levels of the glass in our DFT code, once with HSE06 and twice with dielectric-dependent PBE0, 6 runs (116 atoms): 371 to 501 s each on 16 vCPUs (AMD EPYC, Intel Xeon).", "melt and quench of the film with PET-MAD, 16 runs (128 atoms): 1,087 to 7,118 s each on 4 vCPUs (AMD EPYC, Intel Xeon).", "relaxation of the sheet on the film with PET-MAD and D3, 16 runs (164 atoms): 238 to 1,160 s each on 4 vCPUs (AMD EPYC, Intel Xeon).", "r²SCAN+rVV10 relaxation of the stack in our DFT code, 16 runs (164 atoms): 81 to 197 s each on 16 vCPUs (AMD EPYC, Intel Xeon)."]}